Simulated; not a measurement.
{"formula": "Cs2RbSbBr6", "space_group": "P2_1/c", "property": "electric field gradients and quadrupole couplings", "method": {"name": "r²SCAN+rVV10", "program": "dft", "known_error": "In our tests on 74 crystals, 83 quadrupole couplings of various elements lay typically 10% from the measured ones, and within 25% four times in five, though small ones can be far off."}, "notes": ["The gradients are for atoms at rest. Vzz is the tensor's principal value of largest size. A coupling is the size of eQVzz/h, for the isotope's tabulated quadrupole moment Q (Stone, IAEA, INDC(NDS)-0833, 2021). A site's number counts its element's sites in the structure's order.", "Spin–orbit coupling is left out, which can move the gradients at and beside Sb. In our tests it moved some heavy elements' by next to nothing, and Bi's in Bi₂Se₃ by over half.", "The remaining notes are on the crystal's structure and ground state.", "The gap of a halide in r²SCAN+rVV10 is typically 25 to 35% too narrow, by our tests.", "With spin–orbit coupling a gap in r²SCAN+rVV10 is usually too narrow, so it needn't be nearer the real one than the gap without."], "caution": "Some of these results are doubtful; see the notes after them.", "values": {"sites": {"Cs": {"Vzz_1e21_V_per_m2": -3.17, "asymmetry": 0.36, "isotope": "133Cs", "quadrupole_coupling_size_MHz": 0.263, "highest_NQR_line_MHz": 0.056}, "Rb": {"Vzz_1e21_V_per_m2": 1.45, "asymmetry": 0.84, "isotope": "87Rb", "quadrupole_coupling_size_MHz": 4.67, "highest_NQR_line_MHz": 2.6}, "Sb": {"Vzz_1e21_V_per_m2": -1.12, "asymmetry": 0.82, "isotope": "121Sb", "quadrupole_coupling_size_MHz": 14.7, "highest_NQR_line_MHz": 4.01}, "Br1": {"Vzz_1e21_V_per_m2": 23.1, "asymmetry": 0.11, "Vzz_axis": "towards a neighbouring Sb", "isotope": "79Br", "quadrupole_coupling_size_MHz": 172, "highest_NQR_line_MHz": 86.3}, "Br2": {"Vzz_1e21_V_per_m2": 23.2, "asymmetry": 0.09, "Vzz_axis": "towards a neighbouring Sb", "isotope": "79Br", "quadrupole_coupling_size_MHz": 173, "highest_NQR_line_MHz": 86.6}, "Br3": {"Vzz_1e21_V_per_m2": 23.8, "asymmetry": 0.15, "Vzz_axis": "towards a neighbouring Sb", "isotope": "79Br", "quadrupole_coupling_size_MHz": 178, "highest_NQR_line_MHz": 89.1}}}, "structure": {"cell": {"a": 7.794, "b": 8.727, "c": 14.209, "beta": 123.52}, "sites": [["Cs", "4e", 0.2901, 0.0846, 0.754], ["Rb", "2a", 0, 0, 0], ["Sb", "2d", 0.5, 0, 0.5], ["Br", "4e", 0.1862, 0.0173, 0.2701], ["Br", "4e", 0.2351, 0.6644, 0.0393], ["Br", "4e", 0.3835, 0.2171, 0.0436]], "relaxed_in": "r²SCAN+rVV10", "starting_structure": "a calculated one from the Alexandria database"}, "ground_state": {"method": "r²SCAN+rVV10", "program": "dft", "energy_above_hull_meV_per_atom": 33, "magnetic_order": "none"}, "notes_on_the_results": {"notes": ["By Löwdin's projections, Br1's p orbital along the axis of Vzz holds 1.67 electrons, and the two across it 1.89 each on average; Br2's p orbital along the axis of Vzz holds 1.67 electrons, and the two across it 1.89 each on average; Br3's p orbital along the axis of Vzz holds 1.67 electrons, and the two across it 1.90 each on average. These counts move charge from anions to cations, so they compare only between sites with like neighbours, and to about 0.03 electron. In our tests such counts followed large changes of a gradient, but not always those of about 10%.", "Where the asymmetry is near 1, Vzz's sign and axis say little."]}, "run_times": {"this_property": ["r²SCAN+rVV10 single point with electric field gradients (20 atoms, 60 k-points): 25 s on 16 vCPUs (Intel Xeon).", "r²SCAN+rVV10 single point (20 atoms, 60 k-points): 24 s on 16 vCPUs (Intel Xeon).", "Together these used 13 vCPU-minutes."]}}